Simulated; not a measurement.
{"material": "CuAl₂ on c-BN(001)", "family": "contacts to nitride semiconductors", "design": {"semiconductor": "c-BN", "face": "(001)", "contact": "CuAl2"}, "name": "CuAl₂ on c-BN(001)", "semiconductor": "c-BN", "semiconductor_face": "(001)", "contact": "CuAl2", "contact_structure": "relaxed from COD 9012196", "contact_space_group": "I4/mcm", "spin": "none, so any magnetic order is left out", "terminating_element": null, "segregated_element": null, "method": "Periodic cells of alternating semiconductor and contact, each with two interfaces and its own orientation of the contact, which takes the strain. The learned potential PET-MAD chose each cell's endings and arrangement. Our DFT code then relaxed all but the semiconductor's middle in r²SCAN (PAW, 480 eV). A barrier joins r²SCAN's Fermi level to the bulk's HSE06 band edges through the electrostatic potential in that middle, with spin–orbit coupling in the valence edge. It and the interface energy are means of the cell's two interfaces. The interface energy is against the bulk semiconductor and the strained contact, whose strain energy is the learned potential's, at the chemical potentials given, which are in the middle of any range that is left free, and against the pure element for any added atoms. That with no reservoir has each cell at the potentials that favour it least, of those that the two crystals allow. A relaxation has settled once its forces are under 0.12 eV/Å and the next step promises under 0.03 eV, or once they are under 0.35 eV/Å and two steps have gained under 0.03 eV.", "check_against_measurements": {"summary": "This method failed its comparison with measurements on such contacts. Against published electron barriers of 13 contacts on GaN and AlN, it was 1.16 eV off (root mean square), though studies of n-type and p-type layers differ by more than that among themselves. Within one study, the difference between two contacts was 1.00 eV off, which is worse than the 0.42 eV of predicting none. AlGaN₂, BN, most compounds and interface energies are unchecked. That comparison came before the search was made to favour stoichiometric faces, and a rerun of most of its cases was still worse than predicting none. The calculated gaps of GaN and AlN are 3.15 and 5.61 eV, against a measured 3.43 (Liu et al., MRS Proceedings) and 6.02 (Physical Review B 82, 075208, 2010). So these values are this method's, and aren't known to be a real contact's.", "properties": {}}, "notes": ["with one cell, the barrier is that of the arrangement found, and another search could give a different one", "every interface is clean and at 0 K; the search lets the outer 3 to 4 Å of each crystal mix, which for a reactive metal can take up most or all of the contact, as that may be only 11 Å thick", "the search is short and can miss the lowest arrangement, and the barriers have no image lowering or band bending", "the k-mesh is shifted to leave out the zone's centre, so states at a band's very edge aren't sampled; a negative barrier means that the Fermi level lies in the band, and its size is rough", "VASP supplied the band edges' small steps from the k-mesh to the true extrema, and the spin–orbit shift", "in choosing the cells, any more or less N than a stoichiometric face has was priced at whichever end of the semiconductor's range of chemical potentials favours it least"], "caution": "Some of these results are doubtful; see the notes after them.", "electron_barrier_eV": 2.72, "hole_barrier_eV": 3.06, "hse06_band_gap_eV": 5.78, "interface_energy_J_per_m2": 2.36, "interface_energy_with_no_reservoir_J_per_m2": 3.45, "values_are": "means over the cells", "cells_without_a_result": 0, "barrier_standard_error_eV": 0.27, "barrier_standard_error_is": "from the 0.27 eV by which such a contact's cells usually scatter", "chemical_potentials_against_the_elements_eV": {"B": -1.32, "N": -1.32, "Cu": -0.24, "Al": -0.12}, "cells": [{"contact_face": "(001)", "contact_strains_percent": [-4.7, -4.8], "area_angstrom2": 32.6, "formula": "Al24B49Cu10N52", "electron_barrier_eV": 2.72, "hole_barrier_eV": 3.06, "interface_energy_J_per_m2": 2.36, "rough_electron_barriers_at_the_semiconductors_upper_and_lower_faces_from_the_field_in_its_middle_eV": [2.55, 2.89], "k_mesh": [6, 6, 1], "largest_force_eV_per_angstrom": 0.2, "relaxation_settled": true, "thickest_mixed_layer_angstrom": 0.8, "contact_atoms": 34, "contact_atoms_over_3.6_angstrom_from_the_semiconductors": 21, "structure_from_the_learned_potential": {"lattice_angstrom": [[2.555, 5.11, 0.0], [-5.11, 2.555, 0.0], [-2.94, -1.371, 33.701]], "species": ["Al", "Al", "Al", "Al", "Cu", "Cu", "Al", "Al", "Al", "Al", "N", "N", "N", "B", "B", "B", "B", "B", "N", "N", "N", "N", "N", "B", "B", "B", "B", "B", "N", "N", "N", "N", "N", "B", "B", "B", "B", "B", "N", "N", "N", "N", "N", "B", "B", "B", "B", "B", "N", "N", "N", "N", "N", "B", "B", "B", "B", "B", "N", "N", "N", "N", "N", "B", "B", "B", "B", "B", "N", "N", "N", "N", "N", "B", "B", "B", "B", "B", "N", "N", "N", "N", "N", "B", "B", "B", "B", "B", "N", "N", "N", "N", "N", "B", "B", "B", "B", "B", "N", "N", "N", "N", "N", "B", "B", "B", "B", "Al", "N", "N", "N", "N", "Al", "Al", "Al", "Cu", "Cu", "Al", "Al", "Al", "Al", "Cu", "Cu", "Al", "Al", "Al", "Al", "Cu", "Cu", "Al", "Al", "Al", "Al", "Cu", "Cu"], "cartesian_positions_angstrom": [[-2.419, 5.446, -12.027], [0.131, 2.041, -12.031], [-2.842, 2.55, -12.009], [0.56, 5.056, -11.962], [-4.945, 2.537, -10.747], [-1.077, 3.706, -10.716], [-1.133, 5.953, -9.697], [1.061, 3.876, -9.455], [-3.126, 3.486, -9.214], [-1.121, 1.788, -9.137], [-3.911, 4.993, -8.203], [1.28, 5.21, -8.107], [-1.322, 5.144, -8.085], [-2.573, 5.107, -7.274], [-0.072, 5.128, -7.249], [-0.092, 2.532, -7.188], [-2.182, 2.56, -7.239], [2.256, 5.11, -7.037], [-2.536, 3.832, -6.34], [-2.57, 6.395, -6.331], [-0.006, 3.836, -6.316], [-2.537, 1.296, -6.33], [0.006, 1.249, -6.299], [-1.263, 6.416, -5.419], [-3.812, 3.812, -5.416], [-1.274, 3.847, -5.41], [1.248, 3.818, -5.39], [-1.3, 1.276, -5.364], [-3.828, 5.1, -4.519], [-1.276, 5.119, -4.526], [-3.827, 2.559, -4.51], [-1.276, 2.563, -4.509], [1.269, 5.103, -4.498], [-0.01, 5.114, -3.604], [-2.552, 2.555, -3.601], [-2.55, 5.113, -3.616], [0.005, -0.001, -3.602], [0.003, 2.552, -3.607], [0.0, 6.387, -2.71], [-2.555, 3.832, -2.71], [-2.555, 6.387, -2.71], [0.0, 1.278, -2.71], [0.0, 3.832, -2.71], [1.278, 3.832, -1.807], [-1.278, 1.278, -1.807], [-1.278, 3.832, -1.807], [-1.278, 6.387, -1.807], [-3.832, 3.832, -1.807], [1.278, 5.11, -0.903], [-1.278, 2.555, -0.903], [-1.278, 5.11, -0.903], [-3.832, 2.555, -0.903], [-3.832, 5.11, -0.903], [-2.555, 5.11, 0.0], [0.0, 0.0, 0.0], [0.0, 2.555, 0.0], [0.0, 5.11, 0.0], [-2.555, 2.555, 0.0], [-2.555, 6.387, 0.903], [0.0, 1.278, 0.903], [0.0, 3.832, 0.903], [0.0, 6.387, 0.903], [-2.555, 3.832, 0.903], [-1.278, 3.832, 1.807], [-1.278, 6.387, 1.807], [-3.832, 3.832, 1.807], [1.278, 3.832, 1.807], [-1.278, 1.278, 1.807], [-1.278, 5.11, 2.71], [-3.832, 2.555, 2.71], [-3.832, 5.11, 2.71], [1.278, 5.11, 2.71], [-1.278, 2.555, 2.71], [-0.0, 2.558, 3.608], [-0.0, 5.112, 3.603], [-2.554, 2.556, 3.607], [-2.554, 5.109, 3.604], [0.001, 0.008, 3.607], [-2.559, 6.389, 4.504], [-0.004, 3.837, 4.512], [0.0, 6.386, 4.509], [-2.562, 3.834, 4.509], [-0.001, 1.283, 4.514], [-1.278, 6.393, 5.394], [-1.284, 3.829, 5.401], [1.276, 3.836, 5.4], [-3.836, 3.839, 5.407], [-1.278, 1.278, 5.41], [-1.272, 5.111, 6.298], [-3.835, 2.556, 6.308], [1.269, 2.574, 6.316], [-1.285, 2.552, 6.318], [1.288, 5.104, 6.324], [-2.556, 5.118, 7.169], [-2.565, 2.544, 7.2], [0.021, 5.073, 7.209], [-5.099, 2.555, 7.218], [-0.019, 2.589, 7.215], [-2.584, 3.837, 8.094], [-2.478, 6.401, 8.114], [-0.036, 3.834, 8.132], [-2.54, 1.274, 8.152], [-0.014, 1.275, 8.156], [-1.255, 6.099, 8.849], [-3.846, 3.99, 8.88], [-1.278, 3.852, 9.014], [-1.322, 1.358, 9.154], [1.358, 3.793, 9.5], [-1.378, 2.668, 9.911], [-1.315, 5.154, 9.916], [-3.811, 4.55, 10.186], [1.375, 5.434, 10.317], [-2.352, 3.729, 11.14], [-0.212, 1.709, 11.233], [-0.215, 5.532, 11.39], [-3.825, 2.356, 12.666], [-0.484, 3.577, 12.833], [1.562, 4.613, 13.799], [0.902, 1.886, 13.875], [-1.512, 5.393, 13.978], [-1.897, 2.131, 14.183], [-0.281, 3.665, 15.285], [-4.069, 2.407, 15.265], [-0.261, 5.801, 16.581], [-2.406, 3.725, 16.602], [-0.244, 1.54, 16.565], [1.859, 3.729, 16.534], [-4.09, 2.397, 17.843], [-0.254, 3.667, 17.836], [1.031, 1.969, 19.122], [1.457, 4.929, 19.132], [-1.522, 5.377, 19.123], [-1.951, 2.382, 19.108], [-0.265, 3.654, 20.41], [-4.058, 2.395, 20.41]]}, "structure_relaxed_in_r2scan": {"lattice_angstrom": [[2.555, 5.11, 0.0], [-5.11, 2.555, 0.0], [-3.006, -1.286, 33.541]], "species": ["Al", "Al", "Al", "Al", "Cu", "Cu", "Al", "Al", "Al", "Al", "N", "N", "N", "B", "B", "B", "B", "B", "N", "N", "N", "N", "N", "B", "B", "B", "B", "B", "N", "N", "N", "N", "N", "B", "B", "B", "B", "B", "N", "N", "N", "N", "N", "B", "B", "B", "B", "B", "N", "N", "N", "N", "N", "B", "B", "B", "B", "B", "N", "N", "N", "N", "N", "B", "B", "B", "B", "B", "N", "N", "N", "N", "N", "B", "B", "B", "B", "B", "N", "N", "N", "N", "N", "B", "B", "B", "B", "B", "N", "N", "N", "N", "N", "B", "B", "B", "B", "B", "N", "N", "N", "N", "N", "B", "B", "B", "B", "Al", "N", "N", "N", "N", "Al", "Al", "Al", "Cu", "Cu", "Al", "Al", "Al", "Al", "Cu", "Cu", "Al", "Al", "Al", "Al", "Cu", "Cu", "Al", "Al", "Al", "Al", "Cu", "Cu"], "cartesian_positions_angstrom": [[-2.505, 5.31, -12.083], [0.07, 1.918, -12.064], [-2.859, 2.354, -12.05], [0.535, 4.904, -11.974], [-4.948, 2.434, -10.78], [-1.162, 3.569, -10.724], [-1.21, 5.77, -9.767], [1.056, 3.881, -9.448], [-3.275, 3.387, -9.216], [-1.157, 1.782, -9.058], [-3.889, 4.99, -8.204], [1.265, 5.199, -8.098], [-1.303, 5.127, -8.078], [-2.552, 5.094, -7.296], [-0.072, 5.132, -7.254], [-0.041, 2.527, -7.204], [-2.315, 2.56, -7.222], [2.281, 5.107, -7.069], [-2.538, 3.82, -6.34], [-2.578, 6.395, -6.338], [-0.011, 3.823, -6.323], [-2.551, 1.304, -6.32], [0.01, 1.251, -6.308], [-1.278, 6.413, -5.438], [-3.814, 3.811, -5.432], [-1.279, 3.842, -5.426], [1.246, 3.821, -5.418], [-1.298, 1.276, -5.392], [-3.828, 5.102, -4.526], [-1.279, 5.123, -4.525], [-3.83, 2.556, -4.512], [-1.276, 2.554, -4.511], [1.267, 5.104, -4.506], [-0.007, 5.111, -3.613], [-2.554, 2.555, -3.61], [-2.556, 5.111, -3.621], [-0.001, -0.001, -3.613], [0.002, 2.553, -3.616], [0.0, 6.387, -2.71], [-2.555, 3.832, -2.71], [-2.555, 6.387, -2.71], [0.0, 1.278, -2.71], [0.0, 3.832, -2.71], [1.278, 3.832, -1.807], [-1.278, 1.278, -1.807], [-1.278, 3.832, -1.807], [-1.278, 6.387, -1.807], [-3.832, 3.832, -1.807], [1.278, 5.11, -0.903], [-1.278, 2.555, -0.903], [-1.278, 5.11, -0.903], [-3.832, 2.555, -0.903], [-3.832, 5.11, -0.903], [-2.555, 5.11, 0.0], [0.0, 0.0, 0.0], [0.0, 2.555, 0.0], [0.0, 5.11, 0.0], [-2.555, 2.555, 0.0], [-2.555, 6.387, 0.903], [0.0, 1.278, 0.903], [0.0, 3.832, 0.903], [0.0, 6.387, 0.903], [-2.555, 3.832, 0.903], [-1.278, 3.832, 1.807], [-1.278, 6.387, 1.807], [-3.832, 3.832, 1.807], [1.278, 3.832, 1.807], [-1.278, 1.278, 1.807], [-1.278, 5.11, 2.71], [-3.832, 2.555, 2.71], [-3.832, 5.11, 2.71], [1.278, 5.11, 2.71], [-1.278, 2.555, 2.71], [0.0, 2.557, 3.611], [0.0, 5.113, 3.611], [-2.555, 2.557, 3.611], [-2.555, 5.11, 3.61], [-0.0, 0.005, 3.611], [-2.553, 6.39, 4.509], [-0.002, 3.835, 4.512], [0.005, 6.389, 4.516], [-2.553, 3.834, 4.514], [0.004, 1.282, 4.518], [-1.275, 6.392, 5.411], [-1.276, 3.832, 5.415], [1.278, 3.835, 5.41], [-3.83, 3.836, 5.416], [-1.273, 1.275, 5.423], [-1.268, 5.11, 6.309], [-3.83, 2.56, 6.317], [1.271, 2.569, 6.317], [-1.281, 2.551, 6.322], [1.286, 5.103, 6.33], [-2.557, 5.112, 7.184], [-2.56, 2.555, 7.217], [0.024, 5.078, 7.234], [-5.1, 2.553, 7.234], [-0.013, 2.583, 7.238], [-2.589, 3.84, 8.097], [-2.482, 6.394, 8.116], [-0.031, 3.833, 8.137], [-2.538, 1.287, 8.153], [-0.013, 1.276, 8.152], [-1.249, 6.103, 8.855], [-3.849, 3.981, 8.894], [-1.282, 3.856, 9.037], [-1.322, 1.368, 9.173], [1.359, 3.782, 9.537], [-1.379, 2.671, 9.928], [-1.305, 5.172, 9.911], [-3.813, 4.52, 10.196], [1.367, 5.437, 10.324], [-2.364, 3.696, 11.201], [-0.207, 1.683, 11.27], [-0.236, 5.519, 11.422], [-3.885, 2.317, 12.656], [-0.477, 3.572, 12.821], [1.503, 4.623, 13.817], [0.874, 1.855, 13.895], [-1.593, 5.323, 14.007], [-1.94, 2.111, 14.12], [-0.31, 3.63, 15.267], [-4.13, 2.361, 15.224], [-0.301, 5.774, 16.556], [-2.457, 3.66, 16.553], [-0.324, 1.484, 16.512], [1.827, 3.633, 16.516], [-4.161, 2.368, 17.759], [-0.313, 3.615, 17.756], [0.998, 1.938, 19.031], [1.369, 4.923, 19.019], [-1.628, 5.329, 19.001], [-2.037, 2.312, 19.028], [-0.343, 3.612, 20.261], [-4.173, 2.354, 20.289]]}}], "notes_on_the_results": {"notes": ["in cell 1 one or more of the contact's atoms have at least four N neighbours, as in their nitride, which the mixed layer's thickness can miss; the barrier is that of this reacted interface", "in cell 1 the two interfaces together hold much more N than the semiconductor's formula gives, as the search could add and remove atoms; a real contact with less N to draw on could have another barrier", "the search could add or remove atoms at the chemical potentials given, as if from a reservoir, and the interface energy includes what that gained; had the two crystals been their only source, with pure elements left over, the same cells would give 3.45 J/m², or less if those elements reacted in turn"]}, "run_times": ["structure search with the learned potential PET-MAD (135 atoms): 796 s on 16 vCPUs (AMD EPYC).", "r²SCAN relaxation in our DFT code (135 atoms): 111 s on 16 vCPUs (AMD EPYC).", "r²SCAN single point in our DFT code (135 atoms): 729 s on 16 vCPUs (Intel Xeon)."]}